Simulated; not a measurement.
{"material": "amorphous SiO₂/largely crystalline HfO₂ with an oxide layer of 75% Al and 25% Ga", "family": "dipole layers between amorphous silica and largely crystalline hafnia", "design": {"dopant": "Ga", "codopant": "Al", "share": 75}, "added_cations_1e14_per_cm2": {"Al": 5.44, "Ga": 1.81}, "method": "Learned potentials made this structure. NEP89 quenched the two films, and PET-MAD relaxed them, and then, with every mass set to 25 u, melted the middle of the stack at 5000 K, held it at 3200 K for 4.5 ps, cooled it to 1400 K in 9 ps and then to 100 K, and relaxed it. r²SCAN at 500 eV (PAW, Γ point, dipole correction) then relaxed it for up to 12 steps, towards 0.12 eV/Å. Atoms tagged 0 stayed where the potentials put them, and those tagged 2 moved as one body. The undoped stacks' and crystalline oxides' values were calculated beforehand in the DFT code, with the same PAW files. A threshold shift is the vacuum step of a blank, which is the same stack with a layer of HfO₂, less this stack's.", "check_against_measurements": "This method missed its check: for six elements, differences between mean shifts were 0.32 V off, where 0.25 was allowed and predicting no change gives 0.44. That supports a large change's direction, and not its size. The other quantities are unchecked. Measured with Al alone, in other stacks: +40 mV for each 10¹⁴/cm² (Suarez-Segovia et al., IEEE Electron Device Letters), and +0.12 V for 0.56 nm of its oxide (Zheng et al., IEEE Transactions on Electron Devices, 2022). No measured shift was compared for Ga.", "limits": "There is no silicon channel, gate metal or fixed charge, and the layer was put at the interface by hand. The potentials have no explicit long-range electrostatics. PET-MAD's energies favour large dipoles more than r²SCAN's do, so it probably exaggerates differences between layers. The slab's free faces can set its gap. The melt's height is fixed by an assumed volume for each oxide, which the added thickness mostly repeats.", "note": "This is one small glass. Its step scatters from glass to glass by 0.6 to 1.2 V, depending on the layer, so only the mean of many is a prediction. A state's shares are as the DFT code divides it among the atoms, and another division would give other shares.", "zero_of_the_shifts": "The blank only adds HfO₂ to HfO₂, which should shift nothing, yet its vacuum step lies 0.26 ± 0.05 V from that of the stack with no layer, for an unknown cause. So the zero of these shifts is unsure by about that much, and those from the blank were mostly more negative than the measured ones.", "threshold_shift_of_all_cells_V": {"mean": 0.193, "standard_error": 0.076, "cells": 128, "mean_from_the_stack_with_no_layer": 0.458}, "r2SCAN": {"vacuum_step_hafnia_less_silica_eV": -0.506, "slab_gap_eV": 3.716, "highest_filled_state_shares": {"O": 0.95, "Si": 0.0, "Hf": 0.05, "Al": 0.0, "Ga": 0.0}, "lowest_empty_state_shares": {"O": 0.56, "Si": 0.02, "Hf": 0.18, "Al": 0.04, "Ga": 0.19}, "threshold_shift_V": -1.4, "largest_force_left_eV_per_angstrom": 0.168, "dopants": {"Al": {"effective_coordination_number": 3.93, "oxygen_bond_angstrom": 1.779, "share_of_its_oxygens_on_Si": 0.35, "share_of_its_oxygens_on_Hf": 0.65}, "Ga": {"effective_coordination_number": 4.04, "oxygen_bond_angstrom": 1.889, "share_of_its_oxygens_on_Si": 0.25, "share_of_its_oxygens_on_Hf": 0.62}}, "Si_O_Si_bridges": 43, "oxygens_on_one_Si": 10, "O_O_bonds": 0}, "structure_from_the_learned_potentials": {"cell_angstrom": [10.5, 10.5, 29.0], "elements": "O O O O O Si O Si O O O O Si O Si O Si O Si O O O O Si O Si Si Si O Si O O O Si O Si Si O Si Si O O Si O O Si O Si O O O O O O O Si Si O O O O Si O O O O O O Si O O Si O Hf O O O O Hf Hf O O Hf O O Hf O O Hf O Hf O O O O O Hf O Hf O O O O O O O Hf O O O Hf Hf Hf O O Hf O Hf Hf O O O Hf Hf Hf O O O O O O Hf Hf Hf O O Hf O O O O O O Hf O O O Al O O O O O O Ga Al Ga O O Al O Al Al Al", "tags": "00010111010101100110000000010110111000000010110111001100010111111011110112222121121122112121222212112222122121122112121222111122211211121111121211111111111111111111", "positions_angstrom": [[1.98, 3.914, 8.159], [7.871, 2.614, 8.277], [5.545, 5.747, 6.781], [5.257, 8.131, 10.723], [4.013, 0.08, 6.201], [0.928, 0.942, 12.306], [4.255, 6.705, 8.984], [0.536, 3.966, 13.3], [9.98, 6.447, 5.399], [9.695, 4.734, 12.782], [4.756, 4.007, 8.548], [3.81, 1.753, 14.639], [0.583, 4.335, 8.888], [7.572, 9.632, 11.892], [3.722, 8.313, 11.563], [0.914, 9.46, 9.138], [7.845, 2.907, 6.662], [1.622, 0.39, 16.062], [2.112, 10.403, 9.736], [8.814, 4.104, 6.141], [8.344, 1.584, 5.826], [6.611, 7.559, 8.458], [1.002, 4.284, 5.745], [5.262, 9.753, 6.817], [1.362, 9.98, 6.625], [8.335, 0.04, 6.349], [10.143, 5.045, 6.24], [7.336, 1.47, 14.765], [5.351, 8.254, 6.193], [5.719, 4.656, 12.28], [7.806, 1.308, 13.248], [2.798, 0.661, 8.452], [7.91, 6.543, 11.835], [8.438, 0.517, 11.963], [9.988, 0.17, 12.274], [9.176, 7.733, 6.038], [5.084, 4.227, 6.979], [10.095, 8.07, 7.334], [2.203, 3.553, 6.571], [0.196, 9.522, 7.69], [6.27, 3.27, 6.411], [4.989, 9.603, 8.404], [4.668, 3.033, 14.349], [9.394, 0.018, 7.604], [8.425, 1.527, 10.652], [4.475, 5.175, 9.634], [2.123, 1.965, 6.266], [2.061, 5.545, 11.269], [4.142, 4.31, 15.172], [5.68, 5.112, 10.724], [6.756, 10.362, 6.688], [8.835, 9.25, 5.42], [2.664, 7.068, 11.482], [4.516, 8.57, 12.916], [10.26, 2.956, 9.061], [2.582, 0.539, 6.853], [6.294, 7.138, 6.911], [3.126, 9.456, 10.585], [7.734, 7.048, 6.23], [5.485, 6.018, 13.154], [8.507, 4.219, 10.412], [8.401, 4.98, 11.861], [7.212, 4.154, 12.624], [1.737, 4.926, 12.719], [1.536, 0.957, 10.792], [10.331, 5.324, 7.842], [3.234, 4.727, 10.534], [0.82, 5.256, 10.235], [8.734, 2.788, 9.649], [4.747, 3.463, 12.781], [3.7, 4.014, 6.163], [5.214, 8.079, 9.102], [7.24, 2.969, 17.698], [1.781, 7.424, 22.073], [5.279, 0.741, 23.601], [0.031, 1.055, 21.774], [5.278, 3.548, 23.539], [10.473, 7.938, 17.765], [8.782, 2.174, 22.068], [6.606, 7.982, 12.43], [1.7, 10.202, 19.398], [1.779, 0.742, 23.596], [3.412, 3.524, 19.479], [5.267, 10.079, 19.94], [5.282, 8.802, 23.547], [5.282, 7.425, 22.078], [3.407, 7.773, 17.965], [10.289, 5.57, 18.927], [3.532, 10.09, 23.172], [1.66, 7.809, 19.975], [0.032, 10.092, 23.17], [6.795, 7.807, 14.473], [3.53, 1.056, 21.781], [8.781, 5.989, 23.598], [5.276, 5.988, 23.601], [7.035, 8.833, 21.596], [0.312, 9.296, 16.184], [0.03, 6.308, 21.779], [8.705, 1.43, 18.097], [5.407, 7.557, 19.684], [1.779, 5.988, 23.594], [3.53, 6.308, 21.778], [1.777, 3.549, 23.534], [7.03, 6.309, 21.786], [2.977, 2.803, 17.509], [3.524, 3.578, 21.584], [0.028, 4.838, 23.163], [6.656, 0.078, 15.357], [0.03, 8.829, 21.593], [7.127, 5.575, 18.767], [1.684, 1.273, 18.006], [3.527, 4.838, 23.165], [5.279, 2.174, 22.072], [8.553, 2.453, 19.822], [4.4, 4.887, 17.99], [7.032, 10.091, 23.177], [5.286, 2.767, 19.886], [1.779, 2.173, 22.065], [6.943, 9.237, 19.454], [1.784, 8.8, 23.542], [8.779, 3.55, 23.537], [0.026, 3.579, 21.58], [1.565, 6.363, 18.56], [5.458, 6.57, 17.914], [10.4, 9.184, 19.509], [6.84, 0.223, 17.871], [7.029, 3.582, 21.586], [7.031, 1.059, 21.787], [8.782, 8.801, 23.55], [0.046, 2.558, 17.572], [1.891, 0.163, 13.328], [7.029, 4.839, 23.17], [6.992, 3.694, 19.522], [3.525, 9.236, 19.488], [8.715, 7.739, 19.787], [8.785, 0.742, 23.598], [8.851, 6.473, 18.091], [1.968, 2.23, 19.859], [6.212, 2.691, 14.914], [3.714, 0.248, 17.999], [8.68, 10.339, 19.604], [3.539, 8.832, 21.591], [10.305, 0.044, 17.798], [8.782, 7.428, 22.078], [4.68, 6.934, 15.99], [0.65, 2.503, 12.617], [1.699, 8.096, 15.498], [7.382, 8.918, 15.727], [1.707, 5.094, 16.89], [6.675, 5.302, 16.0], [2.416, 5.162, 19.736], [8.446, 2.144, 15.748], [0.583, 3.776, 14.873], [7.074, 8.049, 17.369], [3.376, 8.19, 16.078], [3.294, 4.315, 16.665], [5.209, 0.22, 16.91], [9.058, 9.144, 15.428], [9.139, 4.857, 16.658], [7.67, 3.858, 16.218], [4.124, 9.796, 15.586], [2.847, 0.347, 14.769], [5.832, 6.286, 14.857], [0.228, 4.031, 16.549]]}, "structure_after_r2SCAN": {"cell_angstrom": [10.5, 10.5, 29.0], "elements": "O O O O O Si O Si O O O O Si O Si O Si O Si O O O O Si O Si Si Si O Si O O O Si O Si Si O Si Si O O Si O O Si O Si O O O O O O O Si Si O O O O Si O O O O O O Si O O Si O Hf O O O O Hf Hf O O Hf O O Hf O O Hf O Hf O O O O O Hf O Hf O O O O O O O Hf O O O Hf Hf Hf O O Hf O Hf Hf O O O Hf Hf Hf O O O O O O Hf Hf Hf O O Hf O O O O O O Hf O O O Al O O O O O O Ga Al Ga O O Al O Al Al Al", "tags": "00010111010101100110000000010110111000000010110111001100010111111011110112222121121122112121222212112222122121122112121222111122211211121111121211111111111111111111", "positions_angstrom": [[1.98, 3.914, 8.159], [7.871, 2.614, 8.277], [5.545, 5.747, 6.781], [5.195, 8.235, 10.681], [4.013, 0.08, 6.201], [0.861, 1.312, 12.195], [4.237, 6.73, 8.939], [0.423, 4.282, 13.184], [9.98, 6.447, 5.399], [9.662, 5.131, 12.623], [4.756, 4.007, 8.548], [3.943, 2.096, 15.008], [0.583, 4.335, 8.888], [7.55, 9.898, 11.936], [3.674, 8.448, 11.529], [0.914, 9.46, 9.138], [7.845, 2.907, 6.662], [1.32, 0.943, 15.87], [2.037, 10.494, 9.737], [8.814, 4.104, 6.141], [8.344, 1.584, 5.826], [6.611, 7.559, 8.458], [1.002, 4.284, 5.745], [5.262, 9.753, 6.817], [1.362, 9.98, 6.625], [8.335, 0.04, 6.349], [10.143, 5.045, 6.24], [7.235, 1.851, 14.722], [5.351, 8.254, 6.193], [5.695, 4.85, 12.253], [7.753, 1.678, 13.22], [2.798, 0.661, 8.452], [7.83, 6.792, 11.657], [8.413, 0.778, 12.033], [9.969, 0.466, 12.397], [9.176, 7.733, 6.038], [5.084, 4.227, 6.979], [10.095, 8.07, 7.334], [2.203, 3.553, 6.571], [0.196, 9.522, 7.69], [6.27, 3.27, 6.411], [4.989, 9.603, 8.404], [4.617, 3.432, 14.423], [9.394, 0.018, 7.604], [8.404, 1.693, 10.673], [4.456, 5.206, 9.603], [2.123, 1.965, 6.266], [2.058, 5.666, 11.212], [3.938, 4.718, 15.066], [5.668, 5.202, 10.672], [6.756, 10.362, 6.688], [8.835, 9.25, 5.42], [2.651, 7.194, 11.36], [4.458, 8.728, 12.875], [10.26, 2.956, 9.061], [2.582, 0.539, 6.853], [6.294, 7.138, 6.911], [3.056, 9.647, 10.659], [7.734, 7.048, 6.23], [5.438, 6.245, 13.052], [8.487, 4.376, 10.314], [8.348, 5.24, 11.716], [7.212, 4.412, 12.555], [1.714, 5.162, 12.698], [1.362, 1.116, 10.657], [10.331, 5.324, 7.842], [3.227, 4.792, 10.533], [0.828, 5.304, 10.192], [8.721, 2.899, 9.637], [4.713, 3.675, 12.815], [3.7, 4.014, 6.163], [5.202, 8.084, 9.074], [6.943, 3.521, 17.522], [1.408, 8.056, 21.884], [4.905, 1.373, 23.412], [-0.343, 1.687, 21.586], [4.904, 4.18, 23.35], [10.115, 8.49, 17.544], [8.408, 2.806, 21.879], [6.568, 8.232, 12.346], [1.365, 10.759, 19.242], [1.405, 1.374, 23.407], [3.06, 4.094, 19.306], [4.904, 10.691, 19.764], [4.909, 9.434, 23.358], [4.908, 8.057, 21.889], [3.008, 8.275, 17.759], [9.928, 6.104, 18.689], [3.158, 10.722, 22.984], [1.264, 8.365, 19.775], [-0.341, 10.724, 22.982], [6.614, 8.175, 14.367], [3.157, 1.688, 21.592], [8.408, 6.621, 23.409], [4.903, 6.62, 23.412], [6.661, 9.465, 21.407], [-0.033, 9.862, 15.99], [-0.343, 6.94, 21.59], [8.401, 1.986, 17.934], [5.018, 8.184, 19.456], [1.406, 6.62, 23.405], [3.157, 6.94, 21.589], [1.404, 4.181, 23.345], [6.657, 6.941, 21.597], [2.623, 3.368, 17.34], [3.151, 4.21, 21.395], [-0.345, 5.47, 22.974], [6.344, 0.54, 15.149], [-0.343, 9.461, 21.404], [6.786, 6.146, 18.634], [1.361, 1.82, 17.858], [3.153, 5.47, 22.976], [4.906, 2.806, 21.883], [8.189, 3.041, 19.662], [4.091, 5.417, 17.837], [6.658, 10.723, 22.988], [4.927, 3.338, 19.716], [1.406, 2.805, 21.876], [6.569, 9.852, 19.256], [1.41, 9.432, 23.353], [8.406, 4.182, 23.348], [-0.348, 4.211, 21.391], [1.206, 6.927, 18.363], [5.128, 7.108, 17.728], [10.058, 9.744, 19.317], [6.46, 0.787, 17.661], [6.655, 4.214, 21.397], [6.657, 1.691, 21.598], [8.409, 9.433, 23.361], [-0.254, 3.13, 17.47], [2.014, 0.814, 13.181], [6.655, 5.471, 22.981], [6.633, 4.246, 19.336], [3.199, 9.804, 19.279], [8.37, 8.308, 19.578], [8.412, 1.374, 23.409], [8.497, 7.034, 17.906], [1.622, 2.804, 19.683], [6.234, 3.243, 14.873], [3.362, 0.777, 17.778], [8.331, 10.907, 19.404], [3.166, 9.464, 21.402], [10.0, 0.591, 17.624], [8.408, 8.06, 21.889], [4.302, 7.359, 15.788], [0.488, 2.873, 12.376], [1.325, 8.658, 15.252], [7.075, 9.411, 15.563], [1.401, 5.663, 16.659], [6.349, 5.848, 15.955], [2.079, 5.743, 19.522], [8.315, 2.411, 15.769], [0.387, 4.061, 14.752], [6.73, 8.587, 17.176], [2.99, 8.61, 15.879], [2.989, 4.864, 16.507], [4.843, 0.824, 16.643], [8.726, 9.739, 15.208], [8.85, 5.358, 16.381], [7.352, 4.396, 16.062], [3.839, 10.16, 15.444], [2.685, 0.849, 14.759], [5.533, 6.749, 14.73], [-0.058, 4.537, 16.379]]}, "run_times": ["melt and quench of 2 cells with the learned potential PET-MAD, 64 runs (164 atoms): 2,020 to 6,448 s each on 4 vCPUs (AMD EPYC, Intel Xeon).", "r²SCAN relaxation, 128 runs (164 atoms): 102 to 666 s each on 16 vCPUs (AMD EPYC, Intel Xeon).", "HSE06 single point, 4 runs (164 atoms): 408 to 1,128 s each on 16 vCPUs (AMD EPYC, Intel Xeon)."]}